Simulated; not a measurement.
{"formula": "LaNi2Al5", "space_group": "Immm", "property": "electron–phonon coupling and superconductivity", "method": {"name": "Harmonic phonons and their coupling to the electrons by linear response in r²SCAN, without spin–orbit coupling, and then the isotropic Eliashberg equations, with an assumed μ* of 0.13, the conventional value (arXiv:cond-mat/9604124), which we take at the phonons' root mean square energy", "program": "dft", "known_error": "In our tests on 39 superconductors it gave 0.3 to 5.5 times the measured transition temperature, and typically 1.3 times, on 20 its λ was typically 1.5 times the value inferred from experiment, and a few metals that hardly superconduct, or don't, got transitions of up to 12 K."}, "notes": ["The mesh of phonons stands for a supercell 12 Å wide. The electrons' smearing of 0.4 eV, with which the phonons were calculated, can hide a weak charge-density wave. For the sums over the Fermi surface, the phonons and their coupling were interpolated onto a much denser mesh.", "A transition temperature of zero means that none was found down to 0.1 K."], "caution": "Some of these results are doubtful; see the notes after them.", "structure": {"cell": {"a": 4.01, "b": 7.014, "c": 9.668}, "sites": [["La", "2a", 0, 0, 0], ["Ni", "4j", 0.5, 0, 0.2648], ["Al", "2d", 0.5, 0, 0.5], ["Al", "8l", 0, 0.1889, 0.3389]], "relaxed_in": "r²SCAN", "starting_structure": "a calculated one from the Materials Project"}, "values": {"electron_phonon_coupling_lambda": 0.25, "lambda_by_the_element_that_moves": {"La": 0.06, "Ni": 0.06, "Al": 0.12}, "three_lowest_branches_share_of_lambda_percent": 27, "most_strongly_coupled_share_of_the_zone_that_gives_half_of_lambda_percent": 45, "superconducting_temperature_K": 0.0, "superconducting_temperature_at_other_mu_star_K": {"0.10": 0, "0.16": 0}, "superconducting_temperature_anisotropic_K": 0.0, "sommerfeld_coefficient_with_phonon_enhancement_mJ_per_K2_per_mol_of_formula_units": 7.3, "states_of_both_spins_at_fermi_level_per_eV_per_atom": 0.31, "plasma_energy_eV": 4.9, "root_mean_square_fermi_speed_1e6_m_per_s": 0.71, "coupling_weighted_logarithmic_mean_phonon_energy_meV": 20, "coupling_weighted_root_mean_square_phonon_energy_meV": 25, "lambda_times_mean_square_phonon_energy_meV2": 160, "phonon_energy_below_which_half_of_lambda_lies_meV": 22, "highest_phonon_energy_meV": 56}, "ground_state": {"method": "r²SCAN", "program": "dft", "energy_above_hull_meV_per_atom": 0, "magnetic_order": "none"}, "notes_on_the_results": {"notes": ["With an eighth of the points on the mesh for the Fermi surface, λ comes out 1% lower. The full mesh's density of states is within 3% of the converged one. The phonons' own mesh wasn't refined. At q = (0.5, 0, 0.5) and q = (0.5, 0.5, 0) in the reciprocal axes of the cell that is given, where a distortion would double the primitive cell, the phonons are merely interpolated, so an instability there could be missed."]}, "run_times": {"this_property": ["r²SCAN single point, 2 runs (8 atoms): 3 s (72 k-points) and 12 s (720 k-points) on 4 vCPUs.", "r²SCAN relaxation (8 atoms, 288 k-points, 5 steps): 12 s on 4 vCPUs (Intel Xeon 6975P-C).", "r²SCAN DFPT electron–phonon coupling with its ground state, Boltzmann resistivity and Eliashberg equations (8 atoms, 324 k-points, 12-point q-mesh, 6,144-point fine k- and q-mesh): 35 min on 60 vCPUs (AMD EPYC).", "Together these used 35 vCPU-hours."]}}